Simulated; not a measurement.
{"formula": "Y2TiPt3Ga4", "space_group": "P-4m2", "property": "plasma frequency and Fermi velocity", "method": {"name": "r²SCAN", "program": "The DFT code and BoltzTraP2 26.3.1", "known_error": "In our tests on 28 metals, its plasma frequencies missed the measured ones by 13% in the median and were mostly too high, most of all in the magnets Fe and FeSn, at 1.7 and 2.6 times the measured."}, "notes": ["BoltzTraP2 interpolated the bands from 115 irreducible k-points. The sums over the Fermi surface are at 300 K, without spin–orbit coupling. The plasma frequency is Drude's, unscreened. All electrons are taken to have one mean free path λ, which isn't calculated. Correlations that make electrons heavier are left out."], "structure": {"cell": {"a": 4.049, "c": 11.286}, "sites": [["Y", "2g", 0, 0.5, 0.2489], ["Ti", "1a", 0, 0, 0], ["Pt", "1b", 0.5, 0.5, 0], ["Pt", "2g", 0, 0.5, 0.6358], ["Ga", "1c", 0.5, 0.5, 0.5], ["Ga", "1d", 0, 0, 0.5], ["Ga", "2g", 0, 0.5, 0.8547]], "relaxed_in": "r²SCAN", "starting_structure": "a calculated one from the Alexandria database"}, "values": {"plasma_frequency_eV": 4.14, "rms_fermi_velocity_1e5_m_per_s": 4.37, "resistivity_times_mean_free_path_1e-16_ohm_m2": 13.9, "lowest_plasma_frequency_eV": 3.01, "highest_plasma_frequency_eV": 4.6, "resistivity_times_mean_free_path_along_best_axis_1e-16_ohm_m2": 11.8, "resistivity_times_mean_free_path_along_worst_axis_1e-16_ohm_m2": 21.6}, "ground_state": {"method": "r²SCAN", "program": "dft", "energy_above_hull_meV_per_atom": 95, "magnetic_order": "none"}, "notes_on_the_results": {"notes": ["The plasma frequency is 4.60 eV in the ab plane and 3.01 along c, with a root mean square of 4.14. On their own k-mesh, these sums have 0.63 states per eV and atom at the Fermi level.", "The resistivity times λ is 11.8 × 10⁻¹⁶ Ω m² in the ab plane and 21.6 along c, with a harmonic mean of 13.9."]}, "run_times": {"this_property": ["r²SCAN single point with band energies (10 atoms, 256 k-points, bands at 50 k-points): 19 s on 4 vCPUs (AMD EPYC).", "r²SCAN single point with band energies, 2 runs (10 atoms, 256 k-points): 11 s (bands at 115 k-points) and 34 s (bands at 320 k-points) on 16 vCPUs.", "BoltzTraP2, band interpolation and Boltzmann transport, 2 runs (10 atoms, 9 bands): 5 s (50 irreducible k-points) and 5 s (115 irreducible k-points) on 4 vCPUs (AMD EPYC).", "Together these used 14 vCPU-minutes."]}}